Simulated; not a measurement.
{"formula": "RbAsO2", "space_group": "Pbcm", "property": "band gap under pressure", "method": {"name": "r²SCAN, from cells of slightly less and more volume with the shape and atoms relaxed, at 0 K", "program": "dft", "known_error": "In our tests of r²SCAN on nine mostly stiff crystals without moments, the gap's dE/d ln V was on average 1.0 eV from the measured one and its dE/dP 7 meV per GPa, though a soft crystal's error per GPa can be many times that."}, "notes": ["The remaining notes are on the crystal's structure and ground state.", "The gap in r²SCAN is typically 20 to 30% too narrow, by our tests."], "caution": "Some of these results are doubtful; see the notes after them.", "structure": {"cell": {"a": 7.433, "b": 7.807, "c": 5.486}, "sites": [["Rb", "4d", 0.139, 0.1011, 0.25], ["As", "4d", 0.3494, 0.6357, 0.25], ["O", "4c", 0.7688, 0.25, 0], ["O", "4d", 0.2236, 0.4558, 0.25]], "relaxed_in": "r²SCAN", "starting_structure": "a measured one from the Crystallography Open Database"}, "values": {"gap_slope_with_pressure_meV_per_GPa": -50.9, "gap_slope_with_log_volume_eV": 0.93, "least_direct_gap_slope_with_log_volume_eV": 0.83, "hydrostatic_bulk_modulus_GPa": 18.2}, "ground_state": {"method": "r²SCAN", "program": "dft", "energy_above_hull_meV_per_atom": 0, "band_gap_eV": 4.31, "magnetic_order": "none"}, "notes_on_the_results": {"notes": ["With 2% less and more volume (steps of 0.02 in ln V), and the shape and atoms relaxed, the pressure changes by +0.39 and −0.33 GPa, which is a bulk modulus of 18.2 GPa. Each 1% of volume changes a by 0.60%, b by 0.27% and c by 0.13%.", "The r²SCAN gap changes by −18 meV when squeezed and by +19 meV when stretched, so dE/d ln V is 0.93 eV and dE/dP is −50.9 meV per GPa.", "The least direct gap changes by −16 meV when squeezed and by +17 meV when stretched, so its dE/d ln V is 0.83 eV and its dE/dP is −45.9 meV per GPa.", "A slope of under 1 eV in the volume is within the method's error, so even its sign is unsure."]}, "run_times": {"this_property": ["r²SCAN relaxation in a fixed cell, 8 runs (16 atoms, 120 k-points): from 10 s (1 step) to 28 s (5 steps) on 16 vCPUs (AMD EPYC), summing to 2.3 min.", "r²SCAN single point with band energies, 3 runs (16 atoms, bands at 49 k-points): from 7 s to 9 s (both of those: 45 k-points) on 16 vCPUs (AMD EPYC), summing to 23 s.", "Together these used 43 vCPU-minutes."]}}